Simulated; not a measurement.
{"formula": "Sr5Si2Sb", "space_group": "I4/mcm", "property": "magnetic moments under pressure", "method": {"name": "r²SCAN, from cells of slightly less and more volume with the shape and atoms relaxed, at 0 K", "program": "dft", "known_error": "In our tests of r²SCAN on three strongly magnetic metals, the net moment's fall with pressure was within 12% of the measured one in two of them, but three times too small in YFe₂, and in 29 crystals whose d ln m/d ln V was 1 or more, another meta-GGA found no magnetic order in half, and typically differed by a factor of two in the rest."}, "notes": ["The values leave out spin–orbit coupling.", "The remaining notes are on the crystal's structure and ground state.", "r²SCAN can give a metal moments that are too large, or that the real one lacks, and can choose the wrong order."], "caution": "The crystal's structure or ground state is in some doubt; see the notes after the results.", "values": {"log_moment_slope_with_log_volume": -0.11, "hydrostatic_bulk_modulus_GPa": 35.1}, "structure": {"cell": {"a": 8.267, "c": 15.614}, "sites": [["Sr", "4c", 0, 0, 0], ["Sr", "16l", 0.1718, 0.6718, 0.1398], ["Si", "8h", 0.3908, 0.8908, 0], ["Sb", "4a", 0, 0, 0.25]], "relaxed_in": "r²SCAN", "starting_structure": "a calculated one from the Alexandria database"}, "ground_state": {"method": "r²SCAN", "program": "dft", "energy_above_hull_meV_per_atom": 0, "magnetic_order": "ferromagnetic", "kind_of_order_is_decided_in_this_method": false}, "notes_on_the_results": {"notes": ["With 2% less and more volume (steps of 0.02 in ln V), and the shape and atoms relaxed, in the same magnetic order, the pressure changes by +0.73 and −0.67 GPa, which is a bulk modulus of 35.1 GPa. Each 1% of volume changes a by 0.28% and c by 0.44%.", "The integral of the spin density's size, which is 0.13 μB per atom, changes by +0.20% when squeezed and by −0.25% when stretched, so d ln m/d ln V is −0.11. The net moment changes by +0.001 and −0.002 μB per formula unit.", "The remaining notes are on the crystal's structure and ground state.", "The magnetic order is undecided, since a rougher run with opposed spins, which are slight within the atomic spheres, ended near or below parallel spins and wasn't followed up."]}, "run_times": {"this_property": ["r²SCAN relaxation in a fixed cell, 5 runs (16 atoms, 75 k-points, spin-polarised): from 14 s (1 step) to 24 s (3 steps) on 16 vCPUs (AMD EPYC), summing to 96 s."]}}